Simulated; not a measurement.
{"formula": "Cs6CdCl8", "space_group": "Fm-3m", "property": "Bader charges", "method": {"name": "r²SCAN+rVV10, with Bader's analysis of the density", "program": "our DFT code", "known_error": "In our tests on over 100 crystals, our DFT code's and VASP's mean charges of an element differed by 0.01 e in the median, and by about 0.3 e at most, in perchlorates, where our DFT code's match a calculation with all the electrons."}, "notes": ["Sites are numbered by element in the order of the structure's list, and are given only where an element's atoms differ by 0.05 e or more.", "A Bader charge is not an oxidation state: in a salt it's usually smaller, and in an alloy it also counts how the atoms share the space.", "Our own script averages the atoms' charges, and gives any maximum of the density on a bond between two like atoms of a non-metal or metalloid to those atoms.", "The remaining notes are on the crystal's structure and ground state.", "The gap of a halide in r²SCAN+rVV10 is typically 25 to 35% too narrow, by our tests."], "values": {"mean_charges_e": {"Cs": 0.86, "Cd": 1.23, "Cl": -0.8}, "charges_of_unlike_sites_e": {"Cl1": -0.85, "Cl2": -0.78}, "mean_basin_volumes_Å3": {"Cs": 38.8, "Cd": 16.5, "Cl": 36.2}}, "structure": {"cell": {"a": 13.566}, "sites": [["Cs", "24d", 0, 0.25, 0.25], ["Cd", "4a", 0, 0, 0], ["Cl", "8c", 0.25, 0.25, 0.25], ["Cl", "24e", 0.1978, 0, 0]], "relaxed_in": "r²SCAN+rVV10", "starting_structure": "a calculated one, made by putting other elements into a structure from the Materials Project or the Crystallography Open Database and relaxing it with the learned potential PET-OMat"}, "ground_state": {"method": "r²SCAN+rVV10", "program": "our DFT code", "energy_above_hull_meV_per_atom": 64, "magnetic_order": "none"}, "notes_on_the_results": {"notes": ["The basins leave out 14% of the cell, where the density is under 0.001 electrons per bohr³."]}, "run_times": {"this_property": ["Our DFT code, r²SCAN+rVV10 single point with Bader charges (15 atoms, 4×4×4 k-mesh): 20 s on 4 vCPUs (AMD EPYC)."]}}